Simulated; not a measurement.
{"formula": "TlMnSbCl6", "space_group": "P312", "property": "Bader charges", "method": {"name": "r²SCAN+U+rVV10 (U = 1.7 eV on Mn), with Bader's analysis of the density", "program": "our DFT code", "known_error": "In our tests on over 100 crystals, our DFT code's and VASP's mean charges of an element differed by 0.01 e in the median, and by about 0.3 e at most, in perchlorates, where our DFT code's match a calculation with all the electrons."}, "notes": ["A Bader charge is not an oxidation state: in a salt it's usually smaller, and in an alloy it also counts how the atoms share the space.", "Our own script averages the atoms' charges, and gives any maximum of the density on a bond between two like atoms of a non-metal or metalloid to those atoms.", "The values leave out spin–orbit coupling.", "The remaining notes are on the crystal's structure and ground state.", "In our tests on five chlorides and bromides, the gap in r²SCAN with a U was up to 1.5 eV too narrow.", "With spin–orbit coupling a gap in r²SCAN+U+rVV10 is usually too narrow, so it needn't be nearer the real one than the gap without.", "r²SCAN+U+rVV10 can choose the wrong magnetic order, or give one to a crystal that really has none."], "structure": {"cell": {"a": 6.774, "c": 6.724}, "sites": [["Tl", "1a", 0, 0, 0], ["Mn", "1d", "1/3", "2/3", 0.5], ["Sb", "1f", "2/3", "1/3", 0.5], ["Cl", "6l", 0.0131, 0.3805, 0.7218]], "relaxed_in": "r²SCAN+U+rVV10 (U = 1.7 eV on Mn)", "starting_structure": "a calculated one from the Alexandria database"}, "values": {"mean_charges_e": {"Tl": 0.79, "Mn": 1.46, "Sb": 1.71, "Cl": -0.66}, "mean_basin_volumes_Å3": {"Tl": 32.6, "Mn": 11.4, "Sb": 18.7, "Cl": 32.8}}, "ground_state": {"method": "r²SCAN+U+rVV10", "program": "our DFT code", "energy_above_hull_meV_per_atom": 52, "magnetic_order": "antiferromagnetic"}, "notes_on_the_results": {"notes": ["The basins leave out 3% of the cell, where the density is under 0.001 electrons per bohr³."]}, "run_times": {"this_property": ["Our DFT code, r²SCAN+U+rVV10 single point with Bader charges (18 atoms, 96 k-points, spin-polarised): 32 s on 16 vCPUs (AMD EPYC)."]}}